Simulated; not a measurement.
{"formula": "HgMoO4", "space_group": "C2/c", "property": "band gap under pressure", "method": {"name": "r²SCAN, from cells of slightly less and more volume with the shape and atoms relaxed, at 0 K", "program": "dft", "known_error": "In our tests of r²SCAN on nine mostly stiff crystals without moments, the gap's dE/d ln V was on average 1.0 eV from the measured one and its dE/dP 7 meV per GPa, though a soft crystal's error per GPa can be many times that."}, "notes": ["The slopes leave out spin–orbit coupling, which can change them.", "The remaining notes are on the crystal's structure and ground state.", "The gap in r²SCAN is typically 20 to 30% too narrow, by our tests."], "structure": {"cell": {"a": 11.279, "b": 6.135, "c": 5.139, "beta": 111.58}, "sites": [["Hg", "4c", 0.25, 0.25, 0], ["Mo", "4e", 0, 0.1911, 0.25], ["O", "8f", 0.0984, 0.0898, 0.0345], ["O", "8f", 0.113, 0.3633, 0.4706]], "relaxed_in": "r²SCAN", "starting_structure": "a measured one from the Crystallography Open Database"}, "values": {"gap_slope_with_pressure_meV_per_GPa": -65.8, "gap_slope_with_log_volume_eV": 3.7, "least_direct_gap_slope_with_log_volume_eV": 2.8, "hydrostatic_bulk_modulus_GPa": 56.3}, "ground_state": {"method": "r²SCAN", "program": "dft", "energy_above_hull_meV_per_atom": 0, "band_gap_eV": 2.58, "band_gap_with_spin_orbit_eV": 2.53, "magnetic_order": "none"}, "notes_on_the_results": {"notes": ["With 2% less and more volume (steps of 0.02 in ln V), and the shape and atoms relaxed, the pressure changes by +1.21 and −1.04 GPa, which is a bulk modulus of 56.3 GPa. Each 1% of volume changes a by −0.09%, b by 0.69% and c by 0.24%, and the angles too.", "The r²SCAN gap changes by −76 meV when squeezed and by +72 meV when stretched, so dE/d ln V is 3.70 eV and dE/dP is −65.8 meV per GPa.", "The least direct gap changes by −58 meV when squeezed and by +54 meV when stretched, so its dE/d ln V is 2.80 eV and its dE/dP is −49.7 meV per GPa."]}, "run_times": {"this_property": ["r²SCAN relaxation in a fixed cell, 7 runs (12 atoms, 240 k-points): from 6 s (2 steps) to 26 s (6 steps) on 16 vCPUs (AMD EPYC), summing to 1.8 min.", "r²SCAN single point with band energies, 3 runs (12 atoms, 60 k-points): from 15 s to 19 s (both of those: bands at 80 k-points) on 4 vCPUs (AMD EPYC), summing to 52 s.", "Together these used 33 vCPU-minutes."]}}